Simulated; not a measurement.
{"formula": "La8PtP3Te4", "space_group": "R-3m", "property": "plasma frequency and Fermi velocity", "method": {"name": "r²SCAN+rVV10", "program": "The DFT code and BoltzTraP2 26.3.1", "known_error": "In our tests on 28 metals, its plasma frequencies missed the measured ones by 13% in the median and were mostly too high, most of all in the magnets Fe and FeSn, at 1.7 and 2.6 times the measured."}, "notes": ["BoltzTraP2 interpolated the bands from 146 irreducible k-points. The sums over the Fermi surface are at 300 K, without spin–orbit coupling. The plasma frequency is Drude's, unscreened. All electrons are taken to have one mean free path λ, which isn't calculated. Correlations that make electrons heavier are left out.", "These are the figures of the magnetic order that is given, and can change much with that order."], "caution": "The crystal's structure or ground state is in some doubt; see the notes after the results.", "structure": {"cell": {"a": 8.764, "c": 22.146}, "sites": [["La", "6c", 0, 0, 0.2607], ["La", "18h", 0.1675, 0.8325, 0.594], ["Pt", "3a", 0, 0, 0], ["P", "9e", 0.5, 0, 0], ["Te", "3b", 0, 0, 0.5], ["Te", "9d", 0.5, 0, 0.5]], "relaxed_in": "r²SCAN+rVV10", "starting_structure": "a calculated one from the Alexandria database"}, "values": {"plasma_frequency_eV": 1.87, "rms_fermi_velocity_1e5_m_per_s": 3.14, "resistivity_times_mean_free_path_1e-16_ohm_m2": 49.7, "lowest_plasma_frequency_eV": 1.83, "highest_plasma_frequency_eV": 1.95, "resistivity_times_mean_free_path_along_best_axis_1e-16_ohm_m2": 44.2, "resistivity_times_mean_free_path_along_worst_axis_1e-16_ohm_m2": 52.9, "spin_polarisation_of_current_percent": 1}, "ground_state": {"method": "r²SCAN+rVV10", "program": "dft", "energy_above_hull_meV_per_atom": 32, "magnetic_order": "ferromagnetic", "kind_of_order_is_decided_in_this_method": false}, "notes_on_the_results": {"notes": ["The plasma frequency is 1.83 eV in the ab plane and 1.95 along c, with a root mean square of 1.87.", "The resistivity times λ is 52.9 × 10⁻¹⁶ Ω m² in the ab plane and 44.2 along c, with a harmonic mean of 49.7.", "The mean plasma frequency is 1.33 eV for the majority spin and 1.31 eV for the minority spin, which add in squares. In these sums the two spins have 0.14 and 0.27 states per eV and atom, with root-mean-square velocities of 3.83 and 2.72 × 10⁵ m/s. With one relaxation time, the current's spin polarisation is 1%, in favour of the majority spin.", "The remaining notes are on the crystal's structure and ground state.", "The magnetic order is undecided, since a rougher run with opposed spins, which are slight within the atomic spheres, ended near or below parallel spins and wasn't followed up. DFT often gives a metal weak moments that the real one lacks, so this one's may not be real."]}, "run_times": {"this_property": ["r²SCAN+rVV10 single point with band energies, 5 runs (16 atoms, 448 k-points, spin-polarised): from 55 s (bands at 28 k-points) to 3.8 min (bands at 320 k-points) on 16 vCPUs, summing to 11 min.", "BoltzTraP2, band interpolation and Boltzmann transport, 3 runs (16 atoms, 12 bands): from 3 s (28 irreducible k-points) to 4 s (146 irreducible k-points) on 4 vCPUs (AMD EPYC), summing to 10 s.", "Together these used 2.9 vCPU-hours."]}}